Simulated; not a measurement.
{"formula": "CaMg2Bi2", "space_group": "P-3m1", "property": "relaxed structure and ground state", "method": {"name": "vdW-DF2", "program": "VASP 6.6.1", "in_general": "The crystal is relaxed with density functional theory in VASP, a plane-wave PAW code, using vdW-DF2, a nonlocal van der Waals functional, with spin. DFT starts from a learned potential's guess (PET-MAD or PET-OMat) where that lies near the starting structure, and from the starting structure too where the guess goes far. A few collinear magnetic orders are tried wherever a moment survives, and the relaxation keeps the starting symmetry unless such an order lowers it. All this is at 0 K, for perfectly ordered crystals, without zero-point energy, spin–orbit coupling or a Hubbard U. VASP gives the energies, forces and stresses, and our own optimiser moves the atoms and the cell, with the stress corrected for the finite cutoff.", "caveats": ["Spin–orbit coupling, which is left out, may narrow or close this gap. In our tests on 266 insulators with bismuth, pooled over methods from PBE and r²SCAN to hybrids and G₀W₀, it took 0.45 eV off the gap in the median, and up to 1.7."]}, "structure": {"cell": {"a": 4.863, "c": 7.919}, "sites": [["Ca", "1a", 0, 0, 0], ["Mg", "2d", "1/3", "2/3", 0.3726], ["Bi", "2d", "1/3", "2/3", 0.7578]], "relaxed_in": "vdW-DF2", "starting_structure": "a measured one from the Crystallography Open Database", "before_relaxation": {"space_group": "P-3m1", "cell": {"a": 4.724, "c": 7.651}, "sites": [["Ca", "1a", 0, 0, 0], ["Mg", "2d", "1/3", "2/3", 0.3699], ["Bi", "2d", "1/3", "2/3", 0.7587]]}}, "values": {"volume_Å3_per_atom": 32.43, "density_g_per_cm3": 5.19, "formation_energy_eV_per_atom": -0.606, "band_gap_eV": 0.43, "least_direct_gap_eV": 0.43, "magnetic_order": "none"}, "measured": ["Measured at 173 K: a = 4.724 Å and c = 7.651 Å (May et al., Inorganic Chemistry, 2011; COD 4326718). The relaxed volume is 9.7% larger. In the measured cell, the relaxed fractional coordinates put every atom within 0.03 Å of its measured place."], "notes_on_the_results": {"notes": ["Relaxed CaMg₂Bi₂: space group P-3m1, 5 atoms in the primitive cell, 32.43 Å³ per atom, 5.19 g/cm³", "Neighbours: Ca has 6 Bi at 3.40 Å [octahedron]. Mg has 4 Bi (3 at 2.99 and 1 at 3.05 Å) and 3 Mg at 3.46 Å. Bi has 4 Mg (3 at 2.99 and 1 at 3.05 Å) and 3 Ca at 3.40 Å.", "Formation energy: −0.606 eV per atom, from fcc Ca (space group Fm-3m), hcp Mg (space group P6_3/mmc) and rhombohedral Bi (space group R-3m).", "Magnetism: no moments survive from a start with parallel spins.", "Band gap (vdW-DF2): 0.43 eV, direct, at Γ. Spin–orbit coupling, which is left out, may narrow or close this gap. In our tests on 266 insulators with bismuth, pooled over methods from PBE and r²SCAN to hybrids and G₀W₀, it took 0.45 eV off the gap in the median, and up to 1.7."]}, "run_times": {"this_calculation": ["VASP, vdW-DF2 single point, 2 runs (5 atoms): 48 s (36 k-points, spin-polarised, light settings) and 55 s (144 k-points) on 16 vCPUs (Intel Xeon).", "The learned potential PET-OMat, finite-difference Hessian to precondition DFT's relaxation (5 atoms): 9 s on 4 vCPUs (AMD EPYC).", "VASP, vdW-DF2 relaxation (5 atoms, 75 k-points, 3 steps): 54 s on 16 vCPUs (AMD EPYC).", "VASP, vdW-DF2 single point with band energies (5 atoms, 144 k-points, bands at 129 k-points): 69 s on 16 vCPUs (AMD EPYC).", "Together these used 61 vCPU-minutes."]}}